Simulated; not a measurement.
{"formula": "YTa2Fe2", "space_group": "I4/mmm", "property": "electric field gradients and quadrupole couplings", "method": {"name": "r²SCAN", "program": "dft", "known_error": "In our tests on 74 crystals, none a known magnet or with a U, 83 quadrupole couplings lay typically 10% from the measured ones, but small ones can be far off, and in four salts with nearly degenerate d orbitals Fe's Mössbauer splittings were mostly 1.6 to 3 times too large."}, "notes": ["The gradients are for atoms at rest. Vzz is the tensor's principal value of largest size. A coupling is the size of eQVzz/h, for the isotope's tabulated quadrupole moment Q (Stone, IAEA, INDC(NDS)-0833, 2021).", "Spin–orbit coupling is left out, which can move the gradients at and beside Ta. In our tests it moved some heavy elements' by next to nothing, and Bi's in Bi₂Se₃ by over half.", "The gradients are those of the magnetic state, whose order, uneven filling of the orbitals or slight distortion can give a site a gradient or an asymmetry that the structure's symmetry forbids. Where it makes a site's atoms differ, the largest is given. An NQR line leaves out the hyperfine field of that order, which would split it.", "The remaining notes are on the crystal's structure and ground state.", "r²SCAN puts the magnetic metals Cr, Fe and Co too low in energy beside many of their compounds, so one that has been made can seem unstable, most of all where that element is among its competing phases.", "r²SCAN can give a metal moments that are too large, or that the real one lacks, and can choose the wrong order."], "caution": "Some of these results are doubtful; see the notes after them.", "values": {"sites": {"Y": {"Vzz_1e21_V_per_m2": 3.14, "asymmetry": 0.0}, "Ta": {"Vzz_1e21_V_per_m2": 23.7, "asymmetry": 0.0, "Vzz_axis": "along c", "isotope": "181Ta", "quadrupole_coupling_size_MHz": 1814, "highest_NQR_line_MHz": 389}, "Fe": {"Vzz_1e21_V_per_m2": -0.52, "asymmetry": 0.0}}}, "structure": {"cell": {"a": 4.229, "c": 10.011}, "sites": [["Y", "2a", 0, 0, 0], ["Ta", "4d", 0, 0.5, 0.25], ["Fe", "4e", 0, 0, 0.3878]], "relaxed_in": "r²SCAN", "starting_structure": "a calculated one from the Alexandria database"}, "ground_state": {"method": "r²SCAN", "program": "dft", "energy_above_hull_meV_per_atom": 196, "magnetic_order": "antiferromagnetic"}, "notes_on_the_results": {"notes": ["By Löwdin's projections, Ta's d orbitals hold 4.16 electrons, and dxy + dx²−y² − (dxz + dyz)/2 − dz² is +0.05, with z along the axis of Vzz. These counts move charge from anions to cations, so they compare only between sites with like neighbours, and to about 0.03 electron. A positive imbalance makes Vzz more positive, but uneven p orbitals, which aren't counted, often outweigh it.", "At Y and Fe, a coarser mesh of k-points may change the gradient by up to a quarter, or by 0.04 × 10²¹ V/m² where it is small."]}, "run_times": {"this_property": ["r²SCAN single point with electric field gradients (5 atoms, 4,608 k-points, spin-polarised): 1.7 min on 16 vCPUs (AMD EPYC).", "r²SCAN single point with electric field gradients (5 atoms, 2,025 k-points, spin-polarised): 3.0 min on 4 vCPUs (AMD EPYC).", "r²SCAN single point (5 atoms, 972 k-points, spin-polarised): 57 s on 4 vCPUs (AMD EPYC).", "Together these used 42 vCPU-minutes."]}}